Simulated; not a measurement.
{"formula": "K2SiO3", "space_group": "P2_1/c", "property": "relaxed structure and ground state", "method": {"name": "HSE06", "program": "VASP 6.6.1", "in_general": "The crystal is relaxed with density functional theory in VASP, a plane-wave PAW code, using HSE06, a hybrid functional with a quarter of exact exchange at short range, with spin. DFT starts from a learned potential's guess (PET-MAD or PET-OMat) where that lies near the starting structure, and from the starting structure too where the guess goes far. A few collinear magnetic orders are tried wherever a moment survives, and the relaxation keeps the starting symmetry unless such an order lowers it. All this is at 0 K, for perfectly ordered crystals, without zero-point energy, spin–orbit coupling, a Hubbard U or long-range dispersion forces. VASP gives the energies, forces and stresses, and our own optimiser moves the atoms and the cell, with the stress corrected for the finite cutoff."}, "structure": {"cell": {"a": 6.265, "b": 13.208, "c": 15.779, "beta": 108.14}, "sites": [["K", "4e", 0.0005, 0.0966, 0.4179], ["K", "4e", 0.0905, 0.1334, 0.8643], ["K", "4e", 0.1237, 0.6793, 0.2972], ["K", "4e", 0.2749, 0.5822, 0.525], ["K", "4e", 0.362, 0.5143, 0.7868], ["K", "4e", 0.4517, 0.6708, 0.9861], ["Si", "4e", 0.1569, 0.1397, 0.6415], ["Si", "4e", 0.2729, 0.1401, 0.1105], ["Si", "4e", 0.4574, 0.2344, 0.2943], ["O", "4e", 0.0784, 0.6078, 0.8468], ["O", "4e", 0.1089, 0.0497, 0.1186], ["O", "4e", 0.1205, 0.2539, 0.593], ["O", "4e", 0.2913, 0.7447, 0.6437], ["O", "4e", 0.2629, 0.0647, 0.5859], ["O", "4e", 0.2882, 0.1857, 0.3414], ["O", "4e", 0.3435, 0.1585, 0.7429], ["O", "4e", 0.3991, 0.1268, 0.0375], ["O", "4e", 0.4668, 0.1592, 0.2099]], "relaxed_in": "HSE06", "starting_structure": "a measured one from the Crystallography Open Database", "before_relaxation": {"space_group": "P2_1/c", "cell": {"a": 6.27, "b": 12.808, "c": 15.788, "beta": 107.47}, "sites": [["K", "4e", 0.0203, 0.1136, 0.4194], ["K", "4e", 0.1092, 0.1185, 0.8619], ["K", "4e", 0.1189, 0.6938, 0.3005], ["K", "4e", 0.2738, 0.5856, 0.5283], ["K", "4e", 0.3442, 0.5062, 0.7802], ["K", "4e", 0.4253, 0.645, 0.9961], ["Si", "4e", 0.1718, 0.1206, 0.6372], ["Si", "4e", 0.2729, 0.1506, 0.1034], ["Si", "4e", 0.467, 0.245, 0.2875], ["O", "4e", 0.0604, 0.5869, 0.8501], ["O", "4e", 0.1018, 0.0627, 0.1131], ["O", "4e", 0.1327, 0.2363, 0.5846], ["O", "4e", 0.28, 0.7324, 0.655], ["O", "4e", 0.2825, 0.0426, 0.5838], ["O", "4e", 0.3049, 0.1966, 0.3375], ["O", "4e", 0.3492, 0.1441, 0.7373], ["O", "4e", 0.3991, 0.1306, 0.0325], ["O", "4e", 0.4681, 0.1689, 0.2026]]}}, "values": {"volume_Å3_per_atom": 17.23, "density_g_per_cm3": 2.48, "formation_energy_eV_per_atom": -2.399, "magnetic_order": "none"}, "measured": ["Measured at an unlisted temperature: a = 6.270 Å, b = 12.808 Å, c = 15.788 Å and β = 107.47° (Revue de Chimie Minerale 18, 593, 1981; COD 1530995). The relaxed volume is 2.6% larger. In the measured cell, the relaxed fractional coordinates put the farthest atom 0.42 Å from its measured place."], "notes_on_the_results": {"notes": ["Relaxed K₂SiO₃: space group P2_1/c, 72 atoms in the primitive cell, 17.23 Å³ per atom, 2.48 g/cm³", "Neighbours: K1 has 6 O at 2.68 to 3.35 Å and 2 Si at 3.32 and 3.40 Å [2 more O at 3.90 to 3.97 Å]. K2 has 6 O at 2.77 to 3.18 Å. K3 has 7 O at 2.62 to 3.37 Å and 2 Si at 3.29 Å [1 more O at 3.52 Å]. K4 has 6 O (5 at 2.60 to 2.86 and 1 at 3.38 Å), 1 Si at 3.23 Å and 1 K at 3.35 Å [1 more O at 3.83 Å]. K5 has 6 O at 2.57 to 2.86 Å. K6 has 5 O at 2.71 to 3.16 Å [1 more O at 3.47 Å]. Si1, Si2 and Si3 have 4 O at 1.60 to 1.68 Å [SiO₄ tetrahedron, angles 103 to 117°]. O1, O4 and O6 have 1 Si at 1.60 to 1.61 Å and 5 K at 2.57 to 3.18 Å. O2 has 1 Si at 1.61 Å and 5 K at 2.69 to 2.83 Å. O3 has 2 Si at 1.67 and 1.68 Å (134° apart) and 4 K (1 at 2.79 and 3 at 3.35 to 3.47 Å). O5 has 1 Si at 1.60 Å and 4 K (1 at 2.66, 2 at 2.68 and 1 at 2.78 Å). O7 and O9 have 2 Si at 1.68 Å (130 to 131° apart) and 2 K at 2.62 to 2.86 Å. O8 has 1 Si at 1.60 Å and 5 K (4 at 2.60 to 2.89 and 1 at 3.37 Å). The shortest Si–Si distance is 3.04 Å.", "Formation energy: −2.399 eV per atom, from bcc K (space group Im-3m), Si (space group Fd-3m) and O₂ molecules.", "Magnetism: no moments.", "r²SCAN had relaxed the crystal to 16.67 Å³ per atom.", "Band gap (HSE06): no result, since the search for the band edges couldn't be completed."]}, "run_times": {"this_calculation": ["The learned potential PET-MAD, first guess at the structure, which DFT may not use (72 atoms): 20 s on 4 vCPUs (AMD EPYC).", "VASP, r²SCAN single point, 4 runs (72 atoms): from 8.2 min (2 k-points) to 31 min (20 k-points) on 16 vCPUs, summing to 78 min.", "The learned potential PET-OMat, finite-difference Hessian to precondition DFT's relaxation, 2 runs (72 atoms): 24 to 30 s each on 4 vCPUs.", "VASP, r²SCAN relaxation (72 atoms, 4 k-points, 5 steps): 33 min on 16 vCPUs (Intel Xeon).", "VASP, HSE06 relaxation (72 atoms, 2 k-points, 10 steps): 7.3 h on 32 vCPUs (AMD EPYC).", "VASP, r²SCAN single point with band energies (72 atoms, 8 k-points, bands at 37 k-points): 73 min on 16 vCPUs (AMD EPYC).", "Together these used 281 vCPU-hours."]}}